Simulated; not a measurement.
{"subject": "Diffusion of Mg in place of Ni, with one Ni vacancy, along the (101) twin boundary of NiSi (MnP type)", "series": ["Vacancies, alone or with a guest, diffusing along the (101) twin boundary of NiSi (MnP type), in which the moving element changes", "Diffusion of Mg in place of Ni, with one Ni vacancy, along grain boundaries of NiSi (MnP type), in which the boundary changes"], "method": "Plane-wave PAW r²SCAN, at a cutoff of 480 eV, with no spin–orbit coupling, zero-point energy, tunnelling or entropy. The periodic cell has 224 sites and one defect, 10.1 Å from its images. Its size is fixed, as are the atoms at its second boundary, 13.3 Å away. The perfect crystal's cell has 96 sites, and meshes that are about as dense. A learned potential proposed the defect's forms and the hops between them, some of several atoms at once, within about 4.5 Å of the boundary. An optimiser of ours then relaxed on r²SCAN's forces the forms that might be lowest, and the forms and saddles of the lowest routes, aiming at 0.03 eV/Å, on 4 k-points and with a Gaussian smearing of 0.25 eV. Those runs had no spin. It passed by those of the host's hops that the potential, corrected by the case's DFT results, put about 0.3 eV or more under their route's top. For some lesser hop it found only a path that stays under the route's top, and no saddle. Hops in which atoms pass from site to site in a ring round the cell, or that take an antisite about half its width from the rest of the defect, were left out. Each relaxed hop was traced from end to end, in steps that move no atom by more than about 1 Å, so a short one may have no points but its ends and its top. No frequencies were calculated. Each energy is a single point on 21 k-points, with a search for lower electronic states, extrapolated from a smearing of 0.15 eV. There the program solves a few k-points and interpolates to the rest, and the search's trials take a coarser mesh. The other methods are such single points on r²SCAN's deciding structures, on 21 k-points, scaled to their own volume of NiSi: PBEsol (360 eV, lengths × 0.9978) and RPBE (360 eV, lengths × 1.0162). Lengths, charges and moments are r²SCAN's. A route is a chain of hops that carries Mg on without end, at least partly along the named direction, and its migration barrier is its highest point over that defect's lowest form. A guest and its vacancy or extra atom travel together, within about half the cell's width, so routes on which they part are left out. Of the host's atoms only Ni was sent from site to site, so forms and routes with antisites weren't sought, though any that turned up count. They could raise or lower the barrier. Each migration barrier counts from the lowest state in its own cell, so where the boundary binds the mover it can have a higher one than the crystal and still carry more.", "known_errors": "In random cases without a gap, a second search, twice as hard and on another potential, changed the easiest direction's value by 0.03 eV on average (2% of the mean value), and by over 0.1 eV in 4 of 32, and the other direction's by 0.02 eV on average (1% of the mean value), and by over 0.1 eV in 3 of 32. In tests, mostly of metals' grain boundaries, a new search in a cell of about twice the area changed the easiest direction's value by 0.15 eV on average (8% of the mean value), and by over 0.1 eV in 7 of 12, and the other direction's by 0.13 eV on average (6% of the mean value), and by over 0.1 eV in 3 of 11. One ordered boundary or interface at 0 K isn't a real one, which is more disordered and has many routes. ", "lab_check": "Too few measurements could be compared to pass or fail our migration barriers in conducting compounds. The mean error of r²SCAN was 1.56 eV for 3 loosely measured activation energies of guests in films of TiN (205% of their size, with all of ours too high). Such measurements disagree widely, and a film may have open gaps between its grains.", "clean_boundary": {"method": "r²SCAN", "crystal": "MnP type", "disorientation_deg": 85.01, "energy_J_m2": 0.573, "excess_volume_A": 0.15, "roomiest_hole_radius_A": 2.06, "roomiest_hole_radius_in_the_bulk_A": 1.93, "repeat_in_coincidence_cells": 2, "found_by": "A search of 978 trials on interatomic potentials, ranked by the learned PET-MAD, varied the grains' slide, the boundary's number of atoms and its repeat, at the crystal's composition. r²SCAN relaxed the lowest candidates, and this is the lowest of those that ended soundly, or the simplest that ties with it."}, "doubts": ["At the boundary a lone Ni vacancy's lowest route passes through antisites in r²SCAN. Those weren't sought systematically beside the guest, so the guest's barrier may be too high, and its values don't compare with that vacancy's.", "Some of these results are doubtful; see the notes after them."], "in_the_perfect_crystal": [{"defect": "Mg in place of Ni, with one Ni vacancy", "searched": {"PET-MAD": {"starts": 44, "forms": 34, "paths": 114}, "r²SCAN": {"forms": 13, "paths": 9, "further_tops_looked_at": 10}}, "forms": [{"form": "A", "Mg": {"neighbours_A": {"Si": [2.46, 2.51, 2.56, 2.57, 2.59, 2.64], "Ni": [2.58, 2.64, 2.67, 2.72]}, "next_atom_beyond_those_A": 3.18, "Voronoi_volume_A3": 13.7, "from_the_nearest_Ni_site_A": 0.1, "Bader_charge_e": 1.59}, "emptiest_Ni_site_before_it_was_emptied": {"neighbours_A": {"Si": [2.26, 2.31, 2.31, 2.36, 2.39, 2.39], "Ni": [2.64, 2.64, 2.69, 2.69]}, "next_atom_beyond_those_A": 3.34, "Voronoi_volume_A3": 11.5}, "nearest_atom_to_that_site_now_A": 1.97, "Mg_to_that_A": 3.87, "over_the_lowest_form_eV": {"r²SCAN": 0.0}}, {"form": "B", "Mg": {"neighbours_A": {"Si": [2.47, 2.49, 2.56, 2.6, 2.64, 2.67], "Ni": [2.6, 2.62, 2.64, 2.8, 3.05]}, "next_atom_beyond_those_A": 3.46, "Voronoi_volume_A3": 13.9, "from_the_nearest_Ni_site_A": 0.18, "Bader_charge_e": 1.59}, "emptiest_Ni_site_before_it_was_emptied": {"neighbours_A": {"Si": [2.26, 2.31, 2.31, 2.36, 2.39, 2.39], "Ni": [2.64, 2.64, 2.69, 2.69]}, "next_atom_beyond_those_A": 3.34, "Voronoi_volume_A3": 11.5}, "nearest_atom_to_that_site_now_A": 1.73, "Mg_to_that_A": 4.13, "over_the_lowest_form_eV": {"r²SCAN": 0.02}}, {"form": "C", "Mg": {"neighbours_A": {"Ni": [2.42, 2.44, 2.48]}, "next_atom_beyond_those_A": 2.81, "Voronoi_volume_A3": 16.2, "from_the_nearest_Ni_site_A": 1.59, "Bader_charge_e": 1.58}, "antisites": ["Mg on Si, 2.3 Å from the empty site", "Si on Ni, 4.2 Å from the empty site"], "element_of_the_empty_site": "Ni", "emptiest_Ni_site_before_it_was_emptied": {"neighbours_A": {"Si": [2.26, 2.31, 2.31, 2.36, 2.39, 2.39], "Ni": [2.64, 2.64, 2.69, 2.69]}, "next_atom_beyond_those_A": 3.34, "Voronoi_volume_A3": 11.5}, "nearest_atom_to_that_site_now_A": 0.05, "Mg_to_that_A": 2.85, "host_atoms_well_off_their_sites": 1, "over_the_lowest_form_eV": {"r²SCAN": 0.09}}, {"form": "D", "Mg": {"neighbours_A": {"Si": [2.45, 2.52, 2.52, 2.57, 2.57, 2.61], "Ni": [2.59, 2.61, 2.61, 2.75]}, "next_atom_beyond_those_A": 3.28, "Voronoi_volume_A3": 13.4, "from_the_nearest_Ni_site_A": 0.19, "Bader_charge_e": 1.59}, "emptiest_Ni_site_before_it_was_emptied": {"neighbours_A": {"Si": [2.26, 2.31, 2.31, 2.36, 2.39, 2.39], "Ni": [2.64, 2.64, 2.69, 2.69]}, "next_atom_beyond_those_A": 3.34, "Voronoi_volume_A3": 11.5}, "nearest_atom_to_that_site_now_A": 2.1, "Mg_to_that_A": 5.57, "over_the_lowest_form_eV": {"r²SCAN": 0.3}}, {"form": "E", "Mg": {"neighbours_A": {"Si": [2.45, 2.52, 2.53, 2.56, 2.57, 2.61], "Ni": [2.58, 2.6, 2.61, 2.75]}, "next_atom_beyond_those_A": 3.28, "Voronoi_volume_A3": 13.4, "from_the_nearest_Ni_site_A": 0.18, "Bader_charge_e": 1.59}, "emptiest_Ni_site_before_it_was_emptied": {"neighbours_A": {"Si": [2.26, 2.31, 2.31, 2.36, 2.39, 2.39], "Ni": [2.64, 2.64, 2.69, 2.69]}, "next_atom_beyond_those_A": 3.34, "Voronoi_volume_A3": 11.5}, "nearest_atom_to_that_site_now_A": 2.07, "Mg_to_that_A": 6.04, "over_the_lowest_form_eV": {"r²SCAN": 0.32}}, {"form": "F", "Mg": {"neighbours_A": {"Ni": [2.45, 2.46, 2.82, 2.88, 2.93], "Si": [2.59, 2.64, 2.7, 2.71, 2.91, 2.98]}, "next_atom_beyond_those_A": 3.23, "Voronoi_volume_A3": 15.3, "from_the_nearest_Ni_site_A": 1.45, "Bader_charge_e": 1.62}, "antisites": ["Si on Ni, 3.3 Å from the empty site"], "atoms_between_sites": ["Mg", "Ni"], "element_of_the_empty_site": "Ni", "emptiest_Ni_site_before_it_was_emptied": {"neighbours_A": {"Si": [2.26, 2.31, 2.31, 2.36, 2.39, 2.39], "Ni": [2.64, 2.64, 2.69, 2.69]}, "next_atom_beyond_those_A": 3.34, "Voronoi_volume_A3": 11.5}, "nearest_atom_to_that_site_now_A": 2.13, "Mg_to_that_A": 4.14, "host_atoms_well_off_their_sites": 2, "over_the_lowest_form_eV": {"r²SCAN": 1.42}}], "main_hops": [{"hop": 1, "between_forms": ["B", "F"], "atoms_that_move_A": [["Ni", 2.02], ["Si", 1.82], ["Mg", 1.61]], "Mg_at_the_top": {"neighbours_A": {"Si": [2.52, 2.52, 2.58, 2.72, 2.75, 2.86], "Ni": [2.55, 2.66, 2.69, 2.91, 3.14]}, "next_atom_beyond_those_A": 3.49, "Voronoi_volume_A3": 15.2, "Bader_charge_e": 1.6}, "top_over_its_two_ends_eV": {"r²SCAN": [2.19, 0.8]}, "top_over_the_lowest_form_eV": {"r²SCAN": 2.22}}, {"hop": 2, "between_forms": ["one that isn't listed", "B"], "atoms_that_move_A": [["Ni", 2.84]], "Ni_at_the_top": {"neighbours_A": {"Si": [2.11, 2.17, 2.21]}, "next_atom_beyond_those_A": 2.5, "Voronoi_volume_A3": 13.4, "Bader_charge_e": -0.56}, "top_over_the_lowest_form_eV": {"r²SCAN": 2.31}}, {"hop": 3, "between_forms": ["E", "one that isn't listed"], "atoms_that_move_A": [["Ni", 2.69]], "Ni_at_the_top": {"neighbours_A": {"Si": [2.18, 2.22, 2.32, 2.34, 2.39], "Ni": [2.67]}, "next_atom_beyond_those_A": 3.07, "Voronoi_volume_A3": 13.7, "Bader_charge_e": -0.58}, "top_over_the_lowest_form_eV": {"r²SCAN": 2.31}}, {"hop": 4, "between_forms": ["D", "one that isn't listed"], "atoms_that_move_A": [["Ni", 2.73]], "Ni_at_the_top": {"neighbours_A": {"Si": [2.14, 2.22, 2.28]}, "next_atom_beyond_those_A": 2.51, "Voronoi_volume_A3": 13.8, "Bader_charge_e": -0.39}, "top_over_the_lowest_form_eV": {"r²SCAN": 2.37}}, {"hop": 5, "between_forms": ["D", "E"], "atoms_that_move_A": [["Ni", 2.75]], "Ni_at_the_top": {"neighbours_A": {"Si": [2.14, 2.22, 2.25]}, "next_atom_beyond_those_A": 2.5, "Voronoi_volume_A3": 13.7, "Bader_charge_e": -0.42}, "top_over_its_two_ends_eV": {"r²SCAN": [2.09, 2.07]}, "top_over_the_lowest_form_eV": {"r²SCAN": 2.39}}], "lowest_route_in_any_direction": {"hops_in_a_repeat": 13, "repeat_A": 6.69, "highest_hop": 5, "migration_barrier_eV": {"r²SCAN": 2.39, "PBEsol": 2.28, "RPBE": 2.08}}}], "at_the_boundary": [{"defect": "Mg in place of Ni, with one Ni vacancy", "searched": {"PET-MAD": {"starts": 212, "forms": 288, "paths": 491}, "r²SCAN": {"forms": 48, "paths": 30, "further_tops_looked_at": 26}}, "forms": [{"form": "A", "Mg": {"height_A": 0.07, "neighbours_A": {"Ni": [2.53, 2.77, 2.96, 2.96, 3.08, 3.09], "Si": [2.71, 2.72, 2.74, 2.76, 2.86, 2.86]}, "next_atom_beyond_those_A": 3.65, "Voronoi_volume_A3": 17.5, "from_the_nearest_Ni_site_A": 1.47, "Bader_charge_e": 1.62}, "emptiest_Ni_site_before_it_was_emptied": {"height_A": 0.34, "neighbours_A": {"Si": [2.26, 2.31, 2.32, 2.38, 2.42], "Ni": [2.54, 2.58, 2.65, 2.78, 2.82]}, "next_atom_beyond_those_A": 3.23, "Voronoi_volume_A3": 12.2}, "nearest_atom_to_that_site_now_A": 1.47, "Mg_to_that_A": 1.47, "host_atoms_well_off_their_sites": 3, "over_the_lowest_form_eV": {"r²SCAN": 0.0}}, {"form": "B", "Mg": {"height_A": 0.07, "neighbours_A": {"Ni": [2.53, 2.77, 2.96, 2.96, 3.09, 3.09], "Si": [2.71, 2.72, 2.74, 2.76, 2.86, 2.86]}, "next_atom_beyond_those_A": 3.65, "Voronoi_volume_A3": 17.5, "from_the_nearest_Ni_site_A": 1.98, "Bader_charge_e": 1.62}, "emptiest_Ni_site_before_it_was_emptied": {"height_A": 0.34, "neighbours_A": {"Si": [2.26, 2.31, 2.32, 2.38, 2.42], "Ni": [2.54, 2.58, 2.65, 2.78, 2.82]}, "next_atom_beyond_those_A": 3.23, "Voronoi_volume_A3": 12.2}, "nearest_atom_to_that_site_now_A": 1.98, "Mg_to_that_A": 1.98, "host_atoms_well_off_their_sites": 1, "over_the_lowest_form_eV": {"r²SCAN": 0.0}}, {"form": "C", "Mg": {"height_A": 0.12, "neighbours_A": {"Ni": [2.52, 2.62, 2.71, 2.73, 2.93, 3.08], "Si": [2.62, 2.69, 2.81, 2.87, 2.9, 3.17]}, "next_atom_beyond_those_A": 3.26, "Voronoi_volume_A3": 16.0, "from_the_nearest_Ni_site_A": 1.69, "Bader_charge_e": 1.62}, "emptiest_Ni_site_before_it_was_emptied": {"height_A": 0.34, "neighbours_A": {"Si": [2.26, 2.31, 2.32, 2.38, 2.42], "Ni": [2.54, 2.58, 2.65, 2.78, 2.82]}, "next_atom_beyond_those_A": 3.23, "Voronoi_volume_A3": 12.2}, "nearest_atom_to_that_site_now_A": 1.84, "Mg_to_that_A": 4.03, "host_atoms_well_off_their_sites": 2, "over_the_lowest_form_eV": {"r²SCAN": 0.06}}, {"form": "D", "Mg": {"height_A": 0.14, "neighbours_A": {"Ni": [2.53, 2.61, 2.72, 2.78, 2.93, 3.04], "Si": [2.59, 2.71, 2.83, 2.86, 2.89, 3.14]}, "next_atom_beyond_those_A": 3.27, "Voronoi_volume_A3": 16.2, "from_the_nearest_Ni_site_A": 1.17, "Bader_charge_e": 1.62}, "emptiest_Ni_site_before_it_was_emptied": {"height_A": 0.34, "neighbours_A": {"Si": [2.26, 2.31, 2.32, 2.38, 2.42], "Ni": [2.54, 2.58, 2.65, 2.78, 2.82]}, "next_atom_beyond_those_A": 3.23, "Voronoi_volume_A3": 12.2}, "nearest_atom_to_that_site_now_A": 1.37, "Mg_to_that_A": 3.51, "host_atoms_well_off_their_sites": 1, "over_the_lowest_form_eV": {"r²SCAN": 0.09}}, {"form": "E", "Mg": {"height_A": 0.21, "neighbours_A": {"Ni": [2.58, 2.67, 3.03, 3.04, 3.19], "Si": [2.69, 2.72, 2.86, 2.9, 2.99, 3.11]}, "next_atom_beyond_those_A": 3.38, "Voronoi_volume_A3": 18.2, "from_the_nearest_Ni_site_A": 1.53, "Bader_charge_e": 1.6}, "emptiest_Ni_site_before_it_was_emptied": {"height_A": 1.78, "neighbours_A": {"Si": [2.29, 2.31, 2.32, 2.32, 2.37, 2.37]}, "next_atom_beyond_those_A": 2.63, "Voronoi_volume_A3": 11.8}, "nearest_atom_to_that_site_now_A": 2.11, "Mg_to_that_A": 2.11, "host_atoms_well_off_their_sites": 1, "over_the_lowest_form_eV": {"r²SCAN": 0.71}}, {"form": "F", "Mg": {"height_A": 0.21, "neighbours_A": {"Ni": [2.53, 2.64, 2.65, 2.66, 2.95, 3.1], "Si": [2.66, 2.69, 2.82, 2.96, 2.98, 3.07]}, "next_atom_beyond_those_A": 3.33, "Voronoi_volume_A3": 16.3, "from_the_nearest_Ni_site_A": 1.28, "Bader_charge_e": 1.62}, "emptiest_Ni_site_before_it_was_emptied": {"height_A": 1.7, "neighbours_A": {"Si": [2.25, 2.3, 2.32, 2.34, 2.35, 2.36], "Ni": [2.58, 2.65, 2.66]}, "next_atom_beyond_those_A": 3.09, "Voronoi_volume_A3": 11.7}, "nearest_atom_to_that_site_now_A": 1.92, "Mg_to_that_A": 3.04, "host_atoms_well_off_their_sites": 3, "over_the_lowest_form_eV": {"r²SCAN": 1.49}}, {"form": "G", "Mg": {"height_A": 0.35, "neighbours_A": {"Si": [2.51, 2.62, 2.62, 2.77, 2.82, 2.85], "Ni": [2.53, 2.67, 2.7]}, "next_atom_beyond_those_A": 3.21, "Voronoi_volume_A3": 16.3, "from_the_nearest_Ni_site_A": 0.45, "Bader_charge_e": 1.6}, "emptiest_Ni_site_before_it_was_emptied": {"height_A": 1.78, "neighbours_A": {"Si": [2.29, 2.31, 2.32, 2.32, 2.37, 2.37]}, "next_atom_beyond_those_A": 2.63, "Voronoi_volume_A3": 11.8}, "nearest_atom_to_that_site_now_A": 2.14, "Mg_to_that_A": 2.47, "host_atoms_well_off_their_sites": 2, "over_the_lowest_form_eV": {"r²SCAN": 1.69}}, {"form": "H", "Mg": {"height_A": 0.98, "neighbours_A": {"Ni": [2.54, 2.55, 3.12], "Si": [2.57, 2.7, 2.72, 2.73, 2.75, 2.77, 2.93]}, "next_atom_beyond_those_A": 3.26, "Voronoi_volume_A3": 15.7, "from_the_nearest_Ni_site_A": 0.81, "Bader_charge_e": 1.6}, "emptiest_Ni_site_before_it_was_emptied": {"height_A": 1.7, "neighbours_A": {"Si": [2.25, 2.3, 2.32, 2.34, 2.35, 2.36], "Ni": [2.58, 2.65, 2.66]}, "next_atom_beyond_those_A": 3.09, "Voronoi_volume_A3": 11.7}, "nearest_atom_to_that_site_now_A": 2.05, "Mg_to_that_A": 3.1, "host_atoms_well_off_their_sites": 1, "over_the_lowest_form_eV": {"r²SCAN": 1.78}}, {"form": "I", "Mg": {"height_A": 0.13, "neighbours_A": {"Ni": [2.36, 2.38, 2.87, 2.92, 2.95, 2.97], "Si": [2.66, 2.77, 2.81, 2.86, 2.9, 3.05]}, "next_atom_beyond_those_A": 3.57, "Voronoi_volume_A3": 16.2, "from_the_nearest_Ni_site_A": 1.97, "Bader_charge_e": 1.59}, "emptiest_Ni_site_before_it_was_emptied": {"height_A": 1.7, "neighbours_A": {"Si": [2.25, 2.3, 2.32, 2.34, 2.35, 2.36], "Ni": [2.58, 2.65, 2.66]}, "next_atom_beyond_those_A": 3.09, "Voronoi_volume_A3": 11.7}, "nearest_atom_to_that_site_now_A": 1.85, "Mg_to_that_A": 3.01, "host_atoms_well_off_their_sites": 1, "over_the_lowest_form_eV": {"r²SCAN": 1.78}}, {"form": "J", "Mg": {"height_A": 0.24, "neighbours_A": {"Ni": [2.37, 2.39, 2.62, 2.62, 2.64], "Si": [2.67, 2.76, 2.78, 2.86, 2.9, 2.92]}, "next_atom_beyond_those_A": 3.23, "Voronoi_volume_A3": 14.7, "from_the_nearest_Ni_site_A": 2.05, "Bader_charge_e": 1.6}, "antisites": ["Mg on Si, 3.1 Å from the empty site"], "atoms_between_sites": ["Si", "Si", "Si"], "element_of_the_empty_site": "Ni", "emptiest_Ni_site_before_it_was_emptied": {"height_A": 1.78, "neighbours_A": {"Si": [2.29, 2.31, 2.32, 2.32, 2.37, 2.37]}, "next_atom_beyond_those_A": 2.63, "Voronoi_volume_A3": 11.8}, "nearest_atom_to_that_site_now_A": 2.11, "Mg_to_that_A": 2.67, "host_atoms_well_off_their_sites": 3, "over_the_lowest_form_eV": {"r²SCAN": 2.02}}, {"form": "K", "Mg": {"height_A": 0.21, "neighbours_A": {"Ni": [2.42, 2.44, 2.64, 2.72, 2.75], "Si": [2.66, 2.68, 2.72, 2.74, 2.94]}, "next_atom_beyond_those_A": 3.29, "Voronoi_volume_A3": 15.2, "from_the_nearest_Ni_site_A": 1.97, "Bader_charge_e": 1.59}, "antisites": ["Mg on Si, 3.7 Å from the empty site"], "atoms_between_sites": ["Ni", "Si", "Si"], "element_of_the_empty_site": "Ni", "emptiest_Ni_site_before_it_was_emptied": {"height_A": 1.7, "neighbours_A": {"Si": [2.25, 2.3, 2.32, 2.34, 2.35, 2.36], "Ni": [2.58, 2.65, 2.66]}, "next_atom_beyond_those_A": 3.09, "Voronoi_volume_A3": 11.7}, "nearest_atom_to_that_site_now_A": 2.1, "Mg_to_that_A": 3.25, "host_atoms_well_off_their_sites": 3, "over_the_lowest_form_eV": {"r²SCAN": 2.31}}], "main_hops": [{"hop": 1, "between_forms": ["G", "E"], "atoms_that_move_A": [["Ni", 2.01], ["Mg", 1.08], ["Si", 1.03]], "Mg_at_the_top": {"height_A": 0.35, "neighbours_A": {"Si": [2.5, 2.58, 2.69, 2.7, 2.79, 2.8], "Ni": [2.51, 2.62, 2.65]}, "next_atom_beyond_those_A": 3.22, "Voronoi_volume_A3": 15.9, "Bader_charge_e": 1.6}, "top_over_its_two_ends_eV": {"r²SCAN": [0.19, 1.17]}, "top_over_the_lowest_form_eV": {"r²SCAN": 1.88}}, {"hop": 2, "between_forms": ["A", "one that isn't listed"], "atoms_that_move_A": [["Ni", 2.59]], "Ni_at_the_top": {"height_A": 0.41, "neighbours_A": {"Si": [2.18, 2.18, 2.31], "Mg": [2.47], "Ni": [2.62, 2.68]}, "next_atom_beyond_those_A": 2.96, "Voronoi_volume_A3": 13.5, "Bader_charge_e": -0.63}, "top_over_the_lowest_form_eV": {"r²SCAN": 1.92}}, {"hop": 3, "between_forms": ["F", "A"], "atoms_that_move_A": [["Ni", 2.77], ["Ni", 1.15]], "Ni_at_the_top": {"height_A": 0.36, "neighbours_A": {"Si": [2.17, 2.22, 2.3, 2.31], "Mg": [2.48], "Ni": [2.5, 2.64]}, "next_atom_beyond_those_A": 3.04, "Voronoi_volume_A3": 12.7, "Bader_charge_e": -0.78}, "top_over_its_two_ends_eV": {"r²SCAN": [0.48, 1.97]}, "top_over_the_lowest_form_eV": {"r²SCAN": 1.97}}, {"hop": 4, "between_forms": ["one that isn't listed", "B"], "atoms_that_move_A": [["Ni", 2.89]], "Ni_at_the_top": {"height_A": 0.35, "neighbours_A": {"Si": [2.17, 2.22, 2.3, 2.31], "Mg": [2.48], "Ni": [2.51, 2.63]}, "next_atom_beyond_those_A": 3.04, "Voronoi_volume_A3": 12.7, "Bader_charge_e": -0.78}, "top_over_the_lowest_form_eV": {"r²SCAN": 1.97}}, {"hop": 5, "between_forms": ["I", "H"], "atoms_that_move_A": [["Mg", 1.75], ["Si", 1.71]], "Mg_at_the_top": {"height_A": 0.61, "neighbours_A": {"Ni": [2.45, 2.46, 2.84], "Si": [2.59, 2.78, 2.81, 2.96, 2.99]}, "next_atom_beyond_those_A": 3.12, "Voronoi_volume_A3": 16.9, "Bader_charge_e": 1.59}, "top_over_its_two_ends_eV": {"r²SCAN": [0.23, 0.23]}, "top_over_the_lowest_form_eV": {"r²SCAN": 2.01}}, {"hop": 6, "between_forms": ["one that isn't listed", "one that isn't listed"], "atoms_that_move_A": [["Ni", 1.7], ["Si", 1.23]], "Ni_at_the_top": {"height_A": 1.5, "neighbours_A": {"Si": [2.17, 2.28, 2.37, 2.4, 2.45], "Mg": [2.65], "Ni": [2.74, 2.8]}, "next_atom_beyond_those_A": 3.35, "Voronoi_volume_A3": 13.3, "Bader_charge_e": -0.67}, "top": "Its higher end, as no barrier was found between the two.", "top_over_the_lowest_form_eV": {"r²SCAN": 2.41}}, {"hop": 7, "between_forms": ["one that isn't listed", "one that isn't listed"], "atoms_that_move_A": [["Ni", 1.62], ["Si", 1.24]], "Ni_at_the_top": {"height_A": 1.24, "neighbours_A": {"Si": [2.15, 2.23, 2.3]}, "next_atom_beyond_those_A": 2.63, "Voronoi_volume_A3": 13.3, "Bader_charge_e": -0.64}, "top_over_the_lowest_form_eV": {"r²SCAN": 2.45}}, {"hop": 8, "between_forms": ["K", "J"], "atoms_that_move_A": [["Ni", 1.37], ["Si", 0.86]], "Ni_at_the_top": {"height_A": 0.22, "neighbours_A": {"Si": [2.18, 2.3, 2.34, 2.45, 2.68], "Mg": [2.37], "Ni": [2.43]}, "next_atom_beyond_those_A": 3.08, "Voronoi_volume_A3": 12.9, "Bader_charge_e": -0.7}, "top_over_its_two_ends_eV": {"r²SCAN": [0.17, 0.45]}, "top_over_the_lowest_form_eV": {"r²SCAN": 2.47}}], "lowest_route_along_[010]": {"highest_hop": 4, "migration_barrier_eV": {"r²SCAN": 1.97, "PBEsol": 1.78, "RPBE": 1.68}}, "lowest_route_along_[-101]": {"highest_hop": 8, "migration_barrier_eV": {"r²SCAN": 2.47, "PBEsol": 2.23, "RPBE": 2.13}}}], "result": {"in the perfect crystal": {"migration_barrier_eV": {"r²SCAN": 2.39, "PBEsol": 2.28, "RPBE": 2.08}}, "along [010]": {"migration_barrier_eV": {"r²SCAN": 1.97, "PBEsol": 1.78, "RPBE": 1.68}}, "along [-101]": {"migration_barrier_eV": {"r²SCAN": 2.47, "PBEsol": 2.23, "RPBE": 2.13}}, "easiest_top_over_the_lowest_state_in_the_perfect_crystal_eV": {"r²SCAN": -0.76, "PBEsol": -0.67, "RPBE": -0.6}, "easiest_direction_less_the_perfect_crystal_eV": {"r²SCAN": -0.42, "PBEsol": -0.5, "RPBE": -0.4}, "with_the_segregation_energy_counted": {"about": "That difference plus the segregation energy is the change in the activation energy of the flux that this defect carries, while it's dilute and in equilibrium with the perfect crystal. A strongly bound one soon fills its sites, and then gains less. Another defect may carry more.", "easiest_direction_less_the_perfect_crystal_eV": {"r²SCAN": -3.15, "PBEsol": -2.95, "RPBE": -2.68}, "agreement": "The methods agree on the sign. In r²SCAN, PBEsol and RPBE that flux has a lower activation energy along the boundary. They span 0.47 eV, or 15% of the largest."}, "log10_rates": {"about": "The common logarithm of (kT/h) exp(−E/kT), per second, with that migration barrier as E. The prefactor is assumed, and entropies and correlation are left out, so it may be off by a few powers of ten. It's for a defect that is already there.", "at_100_C": {"easiest direction": {"r²SCAN": -13.7, "PBEsol": -11.2, "RPBE": -9.8, "spread": 3.9}, "perfect crystal": {"r²SCAN": -19.4, "PBEsol": -17.9, "RPBE": -15.2, "spread": 4.2}}, "at_400_C": {"easiest direction": {"r²SCAN": -1.6, "PBEsol": -0.2, "RPBE": 0.6, "spread": 2.2}, "perfect crystal": {"r²SCAN": -4.7, "PBEsol": -3.9, "RPBE": -2.4, "spread": 2.3}}}}, "structures": {"of": "Mg in place of Ni, with one Ni vacancy, at the boundary, relaxed in r²SCAN", "cell_A": [[6.6893, 7.5588, 0.0], [-6.6893, 7.5588, 0.0], [0.0, 0.0, 26.6576]], "boundary_at_z_A": 13.33, "symbols": "Si Si Si Si Si Si Si Si Si Si Si Si Si Si Si Si Ni Ni Ni Ni Ni Ni Ni Ni Ni Ni Ni Ni Ni Ni Ni Ni Ni Ni Ni Ni Ni Ni Ni Ni Si Si Si Si Si Si Si Si Si Si Si Si Si Si Si Si Si Si Si Si Si Si Si Si Si Si Si Si Si Si Si Si Si Si Si Si Si Si Si Si Si Si Si Si Si Si Si Si Si Si Si Si Si Si Si Si Si Si Si Si Si Si Si Si Si Si Si Si Si Si Si Si Si Si Si Si Si Si Si Si Si Si Si Si Si Si Si Si Si Si Si Si Si Si Si Si Ni Ni Ni Ni Ni Ni Ni Ni Ni Ni Ni Ni Ni Ni Ni Ni Ni Ni Ni Ni Ni Ni Ni Ni Ni Ni Ni Ni Ni Ni Ni Ni Ni Ni Ni Ni Ni Ni Ni Ni Ni Ni Ni Ni Ni Ni Ni Ni Ni Ni Ni Ni Ni Ni Ni Ni Ni Ni Ni Ni Ni Ni Ni Ni Ni Ni Ni Ni Ni Ni Ni Ni Ni Ni Ni Ni Ni Ni Ni Ni Ni Ni Ni Ni Ni Ni Mg", "lowest_form_A": [[2.51, 5.13, 0.21], [5.85, 4.46, 0.3], [0.84, 1.82, 1.82], [4.18, 1.82, 1.82], [0.84, 5.6, 24.84], [4.18, 5.6, 24.84], [5.85, 0.68, 26.36], [2.51, 1.35, 26.45], [2.51, 12.69, 0.21], [5.85, 12.02, 0.3], [0.84, 9.38, 1.82], [4.18, 9.38, 1.82], [0.84, 13.16, 24.84], [4.18, 13.16, 24.84], [5.85, 8.24, 26.36], [2.51, 8.91, 26.45], [0.57, 6.38, 0.34], [4.44, 6.38, 0.34], [0.96, 4.14, 1.7], [4.05, 4.14, 1.7], [2.51, 0.21, 1.78], [5.85, 0.26, 1.91], [5.85, 4.04, 24.75], [2.51, 3.99, 24.88], [0.96, 0.36, 24.96], [4.05, 0.36, 24.96], [4.44, 2.61, 26.31], [0.57, 2.6, 26.31], [0.57, 13.94, 0.34], [4.44, 13.94, 0.34], [0.96, 11.7, 1.7], [4.05, 11.7, 1.7], [2.51, 7.77, 1.78], [5.85, 7.82, 1.91], [5.85, 11.6, 24.75], [2.51, 11.55, 24.88], [0.96, 7.92, 24.96], [4.05, 7.92, 24.96], [4.44, 10.16, 26.31], [0.57, 10.16, 26.31], [0.83, 6.3, 2.58], [4.18, 6.3, 2.58], [5.85, 4.37, 3.19], [2.51, 4.41, 3.31], [2.51, 1.3, 3.82], [5.85, 1.31, 3.88], [4.18, 5.96, 5.69], [0.84, 5.96, 5.68], [4.18, 2.86, 6.28], [0.83, 2.86, 6.28], [5.85, 0.94, 7.0], [2.52, 0.94, 7.01], [5.83, 5.41, 7.64], [2.49, 5.41, 7.65], [0.84, 2.48, 9.42], [4.17, 2.52, 9.42], [4.18, 7.0, 10.11], [0.84, 6.95, 10.02], [5.84, 5.1, 10.71], [2.48, 5.08, 10.93], [5.87, 2.04, 11.4], [2.53, 2.01, 11.47], [0.84, 8.0, 13.07], [4.22, 6.92, 12.99], [4.1, 3.24, 13.61], [0.84, 2.52, 13.46], [2.54, 5.7, 15.33], [5.84, 5.76, 15.14], [2.52, 1.26, 15.92], [5.85, 1.29, 15.89], [0.84, 3.15, 16.7], [4.14, 3.19, 16.56], [4.18, 6.26, 17.23], [0.83, 6.24, 17.26], [2.51, 1.61, 19.02], [5.85, 1.61, 19.02], [2.52, 4.71, 19.68], [5.85, 4.7, 19.63], [0.83, 6.63, 20.38], [4.19, 6.63, 20.38], [0.84, 2.16, 21.0], [4.18, 2.17, 20.97], [5.86, 5.08, 22.78], [2.51, 5.08, 22.84], [2.51, 0.63, 23.35], [5.85, 0.58, 23.47], [0.83, 2.52, 24.07], [4.19, 2.52, 24.08], [0.83, 13.86, 2.58], [4.18, 13.86, 2.58], [5.85, 11.93, 3.19], [2.51, 11.97, 3.31], [2.51, 8.87, 3.82], [5.85, 8.86, 3.88], [4.19, 13.52, 5.69], [0.84, 13.51, 5.67], [4.19, 10.42, 6.28], [0.83, 10.43, 6.28], [5.84, 8.49, 7.01], [2.51, 8.51, 7.0], [5.87, 12.96, 7.64], [2.53, 12.97, 7.65], [0.84, 10.06, 9.41], [4.19, 10.08, 9.42], [4.19, 14.56, 10.11], [0.83, 14.54, 9.98], [5.88, 12.64, 10.93], [2.53, 12.65, 10.71], [5.83, 9.56, 11.48], [2.49, 9.6, 11.4], [0.84, 14.02, 13.14], [4.14, 14.48, 12.99], [4.26, 10.8, 13.61], [0.83, 10.68, 13.54], [2.51, 13.32, 15.14], [5.82, 13.26, 15.33], [2.51, 8.84, 15.89], [5.84, 8.82, 15.92], [0.83, 10.74, 16.59], [4.22, 10.75, 16.56], [4.18, 13.82, 17.23], [0.83, 13.81, 17.18], [2.5, 9.18, 19.0], [5.85, 9.16, 19.03], [2.5, 12.26, 19.63], [5.84, 12.26, 19.69], [0.83, 14.19, 20.37], [4.18, 14.19, 20.38], [0.84, 9.73, 20.96], [4.18, 9.73, 20.97], [5.84, 12.64, 22.78], [2.5, 12.64, 22.84], [2.51, 8.18, 23.35], [5.85, 8.15, 23.47], [0.83, 10.08, 24.08], [4.18, 10.08, 24.08], [0.83, 2.87, 4.02], [4.18, 2.87, 4.01], [2.51, 6.61, 4.13], [5.85, 6.58, 4.13], [4.18, 0.66, 5.44], [0.84, 0.66, 5.45], [5.85, 4.38, 5.49], [2.5, 4.37, 5.54], [4.16, 6.99, 7.81], [0.83, 7.0, 7.78], [5.84, 3.15, 7.84], [2.5, 3.14, 7.85], [0.83, 4.77, 9.19], [4.13, 4.81, 9.2], [5.85, 0.94, 9.26], [2.53, 0.93, 9.27], [0.84, 3.54, 11.4], [4.2, 3.58, 11.41], [5.98, 7.26, 11.6], [2.44, 7.31, 11.59], [5.73, 4.97, 12.97], [5.53, 1.28, 13.63], [2.74, 1.23, 13.67], [5.86, 3.47, 15.06], [2.34, 3.46, 15.06], [4.16, 7.3, 15.2], [0.83, 7.25, 15.18], [5.85, 4.7, 17.36], [2.52, 4.68, 17.43], [4.19, 0.98, 17.47], [0.84, 0.95, 17.48], [2.51, 6.91, 18.82], [5.85, 6.9, 18.8], [0.83, 3.2, 18.92], [4.18, 3.2, 18.86], [2.51, 0.58, 21.12], [5.86, 0.59, 21.16], [0.84, 4.43, 21.23], [4.19, 4.43, 21.22], [5.86, 2.79, 22.52], [2.51, 2.83, 22.53], [0.83, 6.64, 22.64], [4.19, 6.64, 22.64], [0.83, 10.43, 4.01], [4.19, 10.43, 4.01], [2.51, 14.17, 4.13], [5.85, 14.14, 4.13], [4.17, 8.22, 5.44], [0.84, 8.23, 5.44], [5.86, 11.93, 5.49], [2.51, 11.93, 5.54], [4.2, 14.55, 7.81], [0.83, 14.55, 7.76], [5.85, 10.7, 7.84], [2.52, 10.71, 7.85], [0.84, 12.34, 9.15], [4.24, 12.37, 9.2], [5.83, 8.49, 9.27], [2.52, 8.5, 9.26], [0.83, 11.19, 11.4], [4.16, 11.14, 11.41], [5.92, 14.86, 11.59], [2.38, 14.82, 11.6], [2.64, 12.53, 12.97], [5.62, 8.79, 13.67], [2.84, 8.84, 13.63], [6.02, 11.02, 15.06], [2.5, 11.02, 15.05], [4.2, 14.86, 15.2], [0.83, 14.92, 15.17], [5.84, 12.23, 17.43], [2.51, 12.26, 17.36], [4.17, 8.54, 17.47], [0.84, 8.53, 17.44], [2.51, 14.47, 18.79], [5.85, 14.47, 18.83], [0.83, 10.76, 18.85], [4.18, 10.76, 18.86], [2.51, 8.15, 21.12], [5.85, 8.14, 21.17], [0.84, 11.99, 21.2], [4.16, 11.99, 21.22], [5.84, 10.35, 22.53], [2.5, 10.38, 22.52], [0.83, 14.2, 22.64], [4.18, 14.2, 22.64], [0.84, 5.26, 13.26]], "top_of_the_easiest_route_A": [[2.51, 5.13, 0.21], [5.85, 4.46, 0.3], [0.84, 1.82, 1.82], [4.18, 1.82, 1.82], [0.84, 5.6, 24.84], [4.18, 5.6, 24.84], [5.85, 0.68, 26.36], [2.51, 1.35, 26.45], [2.51, 12.69, 0.21], [5.85, 12.02, 0.3], [0.84, 9.38, 1.82], [4.18, 9.38, 1.82], [0.84, 13.16, 24.84], [4.18, 13.16, 24.84], [5.85, 8.24, 26.36], [2.51, 8.91, 26.45], [0.57, 6.38, 0.34], [4.44, 6.38, 0.34], [0.96, 4.14, 1.7], [4.05, 4.14, 1.7], [2.51, 0.21, 1.78], [5.85, 0.26, 1.91], [5.85, 4.04, 24.75], [2.51, 3.99, 24.88], [0.96, 0.36, 24.96], [4.05, 0.36, 24.96], [4.44, 2.61, 26.31], [0.57, 2.6, 26.31], [0.57, 13.94, 0.34], [4.44, 13.94, 0.34], [0.96, 11.7, 1.7], [4.05, 11.7, 1.7], [2.51, 7.77, 1.78], [5.85, 7.82, 1.91], [5.85, 11.6, 24.75], [2.51, 11.55, 24.88], [0.96, 7.92, 24.96], [4.05, 7.92, 24.96], [4.44, 10.16, 26.31], [0.57, 10.16, 26.31], [0.83, 6.3, 2.58], [4.18, 6.31, 2.58], [5.84, 4.38, 3.2], [2.51, 4.41, 3.31], [2.5, 1.3, 3.82], [5.84, 1.31, 3.88], [4.17, 5.98, 5.7], [0.84, 5.97, 5.69], [4.17, 2.86, 6.28], [0.83, 2.86, 6.28], [5.86, 0.93, 7.0], [2.49, 0.94, 7.01], [5.79, 5.42, 7.69], [2.5, 5.41, 7.62], [0.84, 2.52, 9.43], [4.16, 2.49, 9.4], [3.97, 6.99, 10.17], [0.92, 7.02, 10.12], [5.81, 5.12, 10.7], [2.55, 5.07, 11.22], [5.89, 1.96, 11.46], [2.5, 2.04, 11.49], [0.67, 6.85, 13.02], [4.21, 8.25, 12.98], [4.19, 2.53, 13.46], [0.95, 3.2, 13.6], [2.55, 5.64, 15.09], [5.91, 5.7, 15.44], [2.51, 1.23, 15.95], [5.88, 1.25, 15.92], [0.89, 3.16, 16.57], [4.19, 3.12, 16.71], [4.16, 6.25, 17.2], [0.88, 6.25, 17.18], [2.52, 1.6, 19.02], [5.88, 1.58, 19.04], [2.51, 4.69, 19.65], [5.86, 4.7, 19.71], [0.85, 6.62, 20.37], [4.18, 6.62, 20.38], [0.84, 2.16, 20.97], [4.19, 2.14, 21.0], [5.86, 5.08, 22.78], [2.5, 5.08, 22.84], [2.51, 0.62, 23.35], [5.86, 0.59, 23.47], [0.83, 2.52, 24.07], [4.18, 2.52, 24.08], [0.82, 13.86, 2.59], [4.18, 13.87, 2.58], [5.86, 11.93, 3.19], [2.5, 11.97, 3.31], [2.5, 8.87, 3.82], [5.85, 8.87, 3.88], [4.18, 13.51, 5.67], [0.82, 13.52, 5.7], [4.18, 10.44, 6.28], [0.81, 10.43, 6.28], [5.83, 8.49, 7.01], [2.5, 8.52, 7.0], [5.9, 12.97, 7.68], [2.49, 12.98, 7.63], [0.8, 10.07, 9.4], [4.17, 10.06, 9.41], [4.18, 14.52, 9.98], [0.82, 14.58, 10.1], [5.88, 12.63, 10.68], [2.49, 12.65, 10.72], [5.82, 9.58, 11.38], [2.49, 9.56, 11.38], [0.87, 14.48, 12.98], [4.17, 14.13, 13.12], [4.17, 10.9, 13.59], [0.76, 10.76, 13.6], [2.51, 13.32, 15.16], [5.89, 13.32, 15.13], [2.52, 8.85, 15.87], [5.87, 8.84, 15.87], [0.79, 10.75, 16.58], [4.2, 10.73, 16.56], [4.21, 13.79, 17.19], [0.86, 13.8, 17.27], [2.52, 9.18, 19.0], [5.85, 9.16, 19.01], [2.52, 12.25, 19.63], [5.87, 12.25, 19.62], [0.84, 14.18, 20.37], [4.2, 14.18, 20.36], [0.84, 9.72, 20.98], [4.19, 9.72, 20.96], [5.86, 12.63, 22.77], [2.52, 12.64, 22.83], [2.51, 8.18, 23.34], [5.85, 8.14, 23.46], [0.84, 10.08, 24.07], [4.19, 10.08, 24.08], [0.83, 2.87, 4.01], [4.18, 2.87, 4.02], [2.5, 6.62, 4.13], [5.84, 6.58, 4.14], [4.17, 0.66, 5.45], [0.83, 0.66, 5.44], [5.83, 4.39, 5.51], [2.51, 4.37, 5.53], [4.14, 7.0, 7.84], [0.85, 7.0, 7.81], [5.83, 3.15, 7.84], [2.49, 3.14, 7.85], [0.96, 4.83, 9.26], [4.04, 4.8, 9.24], [5.85, 0.93, 9.24], [2.49, 0.93, 9.28], [0.79, 3.57, 11.42], [4.27, 3.51, 11.39], [5.75, 7.3, 11.56], [4.22, 7.25, 15.09], [2.82, 6.53, 12.98], [6.07, 1.19, 13.67], [2.32, 1.2, 13.68], [5.7, 3.44, 15.06], [2.67, 3.39, 15.09], [0.89, 7.3, 15.2], [5.85, 4.66, 17.46], [2.52, 4.67, 17.4], [4.21, 0.92, 17.5], [0.82, 0.96, 17.48], [2.52, 6.9, 18.8], [5.84, 6.9, 18.82], [0.84, 3.18, 18.86], [4.2, 3.18, 18.92], [2.51, 0.57, 21.12], [5.87, 0.57, 21.17], [0.84, 4.42, 21.21], [4.17, 4.42, 21.23], [5.86, 2.79, 22.53], [2.5, 2.82, 22.53], [0.83, 6.64, 22.64], [4.18, 6.64, 22.64], [0.82, 10.44, 4.01], [4.18, 10.44, 4.01], [2.5, 14.17, 4.13], [5.85, 14.14, 4.14], [4.17, 8.23, 5.44], [0.84, 8.23, 5.43], [5.86, 11.94, 5.5], [2.5, 11.94, 5.53], [4.18, 14.55, 7.76], [0.8, 14.55, 7.8], [5.86, 10.71, 7.84], [2.49, 10.71, 7.84], [0.82, 12.37, 9.18], [4.17, 12.33, 9.14], [5.85, 8.51, 9.26], [2.48, 8.51, 9.28], [0.8, 11.15, 11.4], [4.16, 11.18, 11.4], [5.78, 14.8, 11.55], [2.62, 14.83, 11.58], [2.38, 12.54, 12.97], [5.88, 12.51, 12.95], [6.25, 8.8, 13.64], [2.16, 8.86, 13.61], [5.89, 11.03, 15.05], [2.49, 11.03, 15.07], [4.19, 14.91, 15.19], [0.83, 14.84, 15.22], [5.89, 12.25, 17.35], [2.53, 12.24, 17.37], [4.18, 8.52, 17.42], [0.87, 8.52, 17.47], [2.53, 14.45, 18.8], [5.88, 14.45, 18.79], [0.84, 10.75, 18.86], [4.19, 10.76, 18.84], [2.52, 8.14, 21.11], [5.86, 8.14, 21.16], [0.87, 11.98, 21.22], [4.19, 11.98, 21.2], [5.85, 10.34, 22.52], [2.52, 10.38, 22.52], [0.84, 14.2, 22.64], [4.19, 14.2, 22.63], [4.89, 5.18, 13.18]]}, "notes_on_the_results": {"doubts": ["For Mg in place of Ni, with one Ni vacancy, at the boundary: its route along [010] passes a form with an atom on another element's site, and such routes weren't sought systematically.", "For Mg in place of Ni, with one Ni vacancy, at the boundary: its route along [-101] passes a form with an atom on another element's site, and such routes weren't sought systematically.", "For Mg in place of Ni, with one Ni vacancy, in the perfect crystal: its route in any direction passes a form with an atom on another element's site, and such routes weren't sought systematically."]}, "run_times": ["search for forms and paths on the learned potential PET-MAD (223 atoms): 8,050 s on 16 vCPUs (Intel Xeon 6975P-C).", "r²SCAN relaxations of forms, paths and saddles in the DFT code, 24 runs (223 atoms): 15 to 251 s each on one H100.", "force constants on the learned potential PET-MAD, from which DFT's optimiser starts, 20 runs (223 atoms): 73 to 691 s each on 8 vCPUs (AMD EPYC 9755).", "search for forms and paths on the learned potential PET-MAD, 20 runs (95 to 223 atoms): 3 to 5,012 s each on 8 vCPUs (AMD EPYC, AMD EPYC 9755, Intel Xeon).", "r²SCAN single point, with a search for lower electronic states, in the DFT code, 19 runs (223 atoms): 54 to 80 s each on one H100.", "PBEsol stresses of the perfect crystal, for its lattice, in the DFT code (8 atoms): 54 s on 16 vCPUs (AMD EPYC).", "PBEsol single point, with a search for lower electronic states, in the DFT code, 6 runs (223 atoms): 28 to 54 s each on one H100.", "RPBE stresses of the perfect crystal, for its lattice, in the DFT code (8 atoms): 49 s on 16 vCPUs (AMD EPYC).", "RPBE single point, with a search for lower electronic states, in the DFT code, 6 runs (223 atoms): 29 to 44 s each on one H100.", "r²SCAN single point, with a search for lower electronic states, in the DFT code (224 atoms): 55 s on one H200.", "PBEsol single point, with a search for lower electronic states, in the DFT code (224 atoms): 27 s on one H200.", "RPBE single point, with a search for lower electronic states, in the DFT code (224 atoms): 39 s on one H200.", "r²SCAN relaxations of forms, paths and saddles in the DFT code, 24 runs (95 atoms): 155 to 1,347 s each on 8 vCPUs (AMD EPYC 9755).", "r²SCAN single point, with a search for lower electronic states, in the DFT code, 12 runs (95 to 96 atoms): 413 to 746 s each on 8 vCPUs (AMD EPYC, AMD EPYC 9755).", "PBEsol single point, with a search for lower electronic states, in the DFT code, 5 runs (95 to 96 atoms): 172 to 321 s each on 8 vCPUs (AMD EPYC, AMD EPYC 9755).", "RPBE single point, with a search for lower electronic states, in the DFT code, 5 runs (95 to 96 atoms): 156 to 367 s each on 8 vCPUs (AMD EPYC, AMD EPYC 9755)."]}